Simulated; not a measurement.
{"formula": "HfPSe", "space_group": "P4/nmm", "property": "electric field gradients and quadrupole couplings", "method": {"name": "r²SCAN+rVV10", "program": "dft", "known_error": "In our tests on 74 crystals, 83 quadrupole couplings of various elements lay typically 10% from the measured ones, and within 25% four times in five, though small ones can be far off."}, "notes": ["The gradients are for atoms at rest. Vzz is the tensor's principal value of largest size. A coupling is the size of eQVzz/h, for the isotope's tabulated quadrupole moment Q (Stone, IAEA, INDC(NDS)-0833, 2021).", "Spin–orbit coupling is left out, which can move the gradients at and beside Hf. In our tests it moved some heavy elements' by next to nothing, and Bi's in Bi₂Se₃ by over half."], "caution": "Some of these results are doubtful; see the notes after them.", "values": {"sites": {"Hf": {"Vzz_1e21_V_per_m2": 4.06, "asymmetry": 0.0, "Vzz_axis": "along c", "isotope": "177Hf", "quadrupole_coupling_size_MHz": 331, "highest_NQR_line_MHz": 70.8}, "P": {"Vzz_1e21_V_per_m2": -8.39, "asymmetry": 0.0}, "Se": {"Vzz_1e21_V_per_m2": -2.19, "asymmetry": 0.0}}}, "structure": {"origin_choice": 2, "cell": {"a": 3.554, "c": 9.172}, "sites": [["Hf", "2c", 0.25, 0.25, 0.2116], ["P", "2a", 0.75, 0.25, 0], ["Se", "2c", 0.25, 0.25, 0.6565]], "relaxed_in": "r²SCAN+rVV10", "starting_structure": "a calculated one from the Alexandria database"}, "ground_state": {"method": "r²SCAN+rVV10", "program": "dft", "energy_above_hull_meV_per_atom": 79, "magnetic_order": "none"}, "notes_on_the_results": {"notes": ["At P and Se, a coarser mesh of k-points may change the gradient by up to a quarter, or by 0.04 × 10²¹ V/m² where it is small."]}, "run_times": {"this_property": ["r²SCAN+rVV10 single point with electric field gradients (6 atoms, 3,468 k-points): 10 s on 16 vCPUs (Intel Xeon).", "r²SCAN+rVV10 single point with electric field gradients (6 atoms, 1,620 k-points): 37 s on 4 vCPUs (Intel Xeon).", "Together these used 5.1 vCPU-minutes."]}}